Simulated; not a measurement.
{"formula": "Ba8As5H", "space_group": "I-4", "property": "Bader charges", "method": {"name": "r²SCAN+rVV10, with Bader's analysis of the density", "program": "our DFT code", "known_error": "In our tests on over 100 crystals, our DFT code's and VASP's mean charges of an element differed by 0.01 e in the median, and by about 0.3 e at most, in perchlorates, where our DFT code's match a calculation with all the electrons."}, "notes": ["A Bader charge is not an oxidation state: in a salt it's usually smaller, and in an alloy it also counts how the atoms share the space.", "Our own script averages the atoms' charges, and gives any maximum of the density on a bond between two like atoms of a non-metal or metalloid to those atoms.", "The remaining notes are on the crystal's structure and ground state.", "The gap in r²SCAN+rVV10 is typically 20 to 30% too narrow, by our tests."], "values": {"mean_charges_e": {"Ba": 1.26, "As": -1.86, "H": -0.79}, "mean_basin_volumes_Å3": {"Ba": 30.1, "As": 43.3, "H": 23.7}}, "structure": {"cell": {"a": 9.857, "c": 9.902}, "sites": [["Ba", "8g", 0.0698, 0.3143, 0.9339], ["Ba", "8g", 0.072, 0.1788, 0.3049], ["As", "2a", 0, 0, 0], ["As", "8g", 0.1278, 0.2469, 0.6224], ["H", "2c", 0, 0.5, 0.25]], "relaxed_in": "r²SCAN+rVV10", "starting_structure": "a calculated one from the Alexandria database"}, "ground_state": {"method": "r²SCAN+rVV10", "program": "our DFT code", "energy_above_hull_meV_per_atom": 18, "magnetic_order": "none"}, "run_times": {"this_property": ["Our DFT code, r²SCAN+rVV10 single point with Bader charges (14 atoms, 96 k-points): 15 s on 16 vCPUs (Intel Xeon)."]}}